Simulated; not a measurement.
{"formula": "Sc2Cu2In", "space_group": "P4_2/mnm", "property": "relaxed structure and formation energy", "method": {"name": "r²SCAN", "program": "dft", "known_error": "On alloys and other crystals with few anions or none in our tests, it missed measured formation enthalpies by 0.05 eV per atom and volumes by 1.5% on average. Its competing phases and elements may have used any of our builds. Put on one zero, their energies agreed within 0.13 meV per atom in nine of ten, but about one magnetic run in fifty ended in another state."}, "notes": ["The hull is built from a list of measured and predicted phases of these elements, in the same method. Most of those were relaxed by a learned potential and then loosely by DFT, which in a few left the potential's cell as it was.", "In our tests the cohesive energies of 22 transition metals missed by 0.4 eV per atom on average, and a compound carries its elements' errors in proportion.", "The states at the Fermi level are averaged over about 0.1 eV.", "A label such as Sc1 counts that element's sites, in the structure's order.", "The formation energy is relative to hcp Sc (ferromagnetic in r²SCAN, unlike the real metal; the moments lower that metal by about 40 meV per Sc atom), fcc Cu and tetragonal In."], "values": {"formation_energy_eV_per_atom": -0.421, "energy_above_hull_meV_per_atom": 0, "cohesive_energy_eV_per_atom": 4.07, "band_gap_eV": 0.0, "states_at_fermi_level_per_eV_per_atom": 0.75, "unenhanced_sommerfeld_coefficient_mJ_per_K2_per_mol_of_atoms": 1.77, "density_g_per_cm3": 6.18, "volume_Å3_per_atom": 17.82, "magnetic_order": "none", "dimensions_of_bonding": 3, "is_polar": false, "nearest_neighbours_Å": {"Cu–Cu": 2.5, "Sc–Cu": 2.7, "Cu–In": 2.87}, "neighbours": {"Sc1": "6 Cu (2 at 2.70 and 4 at 2.80 Å), 5 Sc (1 at 3.21, 2 at 3.43 and 2 at 3.62 Å) and 4 In at 3.21 Å", "Sc2": "6 Cu (4 at 2.70 and 2 at 2.77 Å), 4 In at 3.15 Å and 5 Sc (2 at 3.43, 2 at 3.62 and 1 at 3.72 Å)", "Cu": "2 Cu at 2.50 and 3.00 Å, 6 Sc (3 at 2.70, 1 at 2.77 and 2 at 2.80 Å) and 2 In at 2.87 Å", "In": "4 Cu at 2.87 Å, 8 Sc (4 at 3.15 and 4 at 3.21 Å) and 2 In at 3.42 Å"}, "lowest_mixture_of_other_formulas": [{"formula": "Sc5Cu2In4", "space_group": "Pnma", "share_of_atoms": 0.55, "formation_energy_eV_per_atom": -0.496, "structure_is_from": "OQMD"}, {"formula": "ScCu2", "space_group": "I4/mmm", "share_of_atoms": 0.45, "formation_energy_eV_per_atom": -0.245, "structure_is_from": "the Materials Project"}], "energy_above_that_mixture_meV_per_atom": -38}, "structure": {"cell": {"a": 7.215, "c": 6.848}, "sites": [["Sc", "4f", 0.1572, 0.1572, 0], ["Sc", "4g", 0.3178, 0.6822, 0], ["Cu", "8j", 0.3773, 0.3773, 0.2187], ["In", "4d", 0, 0.5, 0.25]], "relaxed_in": "r²SCAN", "before_relaxation": {"source": "a calculated one from the Open Quantum Materials Database", "space_group": "P4_2/mnm", "cell": {"a": 7.247, "c": 6.873}, "sites": [["Sc", "4f", 0.1609, 0.1609, 0], ["Sc", "4g", 0.3243, 0.6757, 0], ["Cu", "8j", 0.3764, 0.3764, 0.2325], ["In", "4d", 0, 0.5, 0.25]]}}, "notes_on_the_results": {"notes": ["DFT reaches this structure both by itself and after a learned potential has taken the relaxation's first steps. No distortion of lower symmetry was looked for, except any that an order of spins or orbitals brings, so the crystal may be unstable against one.", "Another structure of this formula, one from the Materials Project in space group P4/mbm, lies 2 meV per atom above the crystal, which counts as a tie, and has nearly the same volume.", "No lower state came from starting with parallel or opposed spins."]}, "run_times": {"relaxation_and_ground_state": ["The learned potential PET-MAD, first guess at the structure, which DFT may not use (20 atoms): 13 s on 4 vCPUs (Intel Xeon).", "r²SCAN single point, 3 runs (20 atoms): from 20 s (5×5×5 k-mesh, light settings) to 41 s (36 k-points, spin-polarised) on 4 vCPUs (Intel Xeon), summing to 98 s.", "r²SCAN single point, 14 runs (20 atoms): from 11 s to 36 s (both of those: 5×5×5 k-mesh, spin-polarised, light settings) on 16 vCPUs (Intel Xeon), summing to 5.5 min.", "r²SCAN relaxation, 2 runs (20 atoms): 14 s (108 k-points, 6 steps) and 17 s (48 k-points, 4 steps) on 16 vCPUs (Intel Xeon).", "r²SCAN single point with band energies (20 atoms, 128 k-points, bands at 88 k-points): 27 s on 16 vCPUs (Intel Xeon).", "Together these used 1.9 vCPU-hours."]}}